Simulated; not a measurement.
{"property": "migration barrier of a dopant or an impurity", "host": "GeO2", "host_structure": "α-quartz", "guest": "As", "defect": "interstitial As", "charge": -1, "unpaired_electrons": 0, "choice_of_charge": "A rough first look in r²SCAN tried the charges +5, +3, +1 and −1. This one was taken as the lowest of those over part of the gap. It needn't be the stable one at a given Fermi level.", "definition": "The highest point of the lowest path that was found on which the guest can travel without end in at least one direction, counted from the defect's lowest form (a form is a relaxed local minimum), at a fixed charge and spin. As for diffusion in equilibrium, the path needn't pass through that form, though a guest that starts there has to get out of it first. The guest may take a host atom's site while that atom stays beside it (within 3.3 Å for the lowest form, unless the path has a lower one, and about 4.7 Å on the way, or 0.3 Å more in the larger cell). It leaves out the energy to form the defect, and any trapping at others.", "method": "Plane-wave PAW DFT in our DFT code, on the host's r²SCAN lattice, with the supercell fixed and all atoms free. Forms were relaxed from many starts and joined by climbing-image elastic bands, in r²SCAN at 420 eV, in 72 sites with one mean-value k-point. The search then went on from its low forms and hops in 243 sites with the Γ point. In all it took 198 relaxations and 170 bands in r²SCAN. r²SCAN's barrier is from single points on the deciding structures, at 520 eV with one mean-value k-point. HSE06's adds to each of those the change from r²SCAN to HSE06 in the 72-site cell, where both relaxed the forms and the bands. HSE06 had no search of its own. The barrier has no spin polarisation. Single points at 420 eV, with the searches' k-points, then tested the lowest form and the highest saddle against r²SCAN's triplet and, if that lay under 2.5 eV above, against a start with opposite spins. Warnings about magnetism can come from those. A charged cell has a uniform background, and no correction, which would nearly cancel in a barrier. There is no zero-point, thermal, spin–orbit or added dispersion term.", "known_errors": "Against measured barriers of interstitials, r²SCAN missed 13 in covalent semiconductors, mostly silicon, by 0.11 eV on average (at worst 0.75 too low); 5 of H, Li and He in TiO₂, SnO₂ and In₂O₃ by 0.42 eV on average (at worst 1.15 too low); and 10 loosely measured ones, most in nitrides, by 0.43 eV on average (at worst 1.15 too low). HSE06 did about as well. None was of a halogen or in HfO₂, ZrO₂ or Al₂O₃, and a measured barrier can include trapping or be along a harder direction. The search can miss a lower form or path. A second one, with other random starts and twice the effort, moved 3 of 97 barriers by over 0.1 eV. VASP, on the same structures, came within 0.02 eV of 18 r²SCAN barriers of closed-shell defects in hosts with a gap, on average, and 0.11 at worst.", "migration_barrier_eV": {"r2SCAN": 1.55, "HSE06": 1.56}, "r2SCAN_barrier_is_for_travel": "at least along [0 0 1], by a path that became the lowest only with the final single points", "directions": {"about": "These are r²SCAN's as relaxed, and those by extent count from form A. Directions and planes are in the conventional cell, and stand for their equivalents, which together may span more dimensions than one path does. All but the lowest had a lighter search, and so are upper bounds.", "r2SCAN_barriers_by_extent_of_travel_eV": {"along [0 0 1]": 1.56, "in all three dimensions": 1.8}}, "path": {"about": "Structures and energies here are r²SCAN's as relaxed, before the final single points, and energies count from form A. A letter stands for all of a form's copies by symmetry, and a hop may be taken either way. Up to five of the lowest forms are listed, with those on the path. Other atoms than those named may lie well off their sites.", "forms": {"A": {"r2SCAN_energy_eV": 0.0, "is": "As 0.8 Å from a site of O, with a displaced O atom 1.8 Å from it. Nearest to the guest are 1 O at 1.80 Å."}, "B": {"r2SCAN_energy_eV": 0.17, "is": "As 0.7 Å from a site of O, with a displaced O atom 1.8 Å from it. Nearest to the guest are 1 O at 1.79 Å."}, "C": {"r2SCAN_energy_eV": 0.3, "is": "As 1.0 Å from a site of O, with a displaced O atom 1.8 Å from it. Nearest to the guest are 1 O at 1.76 Å."}, "D": {"r2SCAN_energy_eV": 0.33, "is": "As between the sites, with a displaced O atom 1.8 Å from it. Nearest to the guest are 1 O at 1.76 Å."}, "E": {"r2SCAN_energy_eV": 0.35, "is": "As 0.9 Å from a site of O, with a displaced O atom 1.8 Å from it. Nearest to the guest are 1 O at 1.76 Å."}, "F": {"r2SCAN_energy_eV": 0.6, "is": "As between the sites, with a displaced O atom 1.9 Å from it. Nearest to the guest are 1 O at 1.85 Å."}, "G": {"r2SCAN_energy_eV": 0.96, "is": "As 0.9 Å from a site of O, with a displaced O atom 1.8 Å from it. Nearest to the guest are 1 O at 1.83 Å."}, "H": {"r2SCAN_energy_eV": 1.39, "is": "As between the sites, with a displaced O atom 1.8 Å from it. Nearest to the guest are 1 O at 1.78 Å."}}, "hops": [{"hop": 1, "between": ["A", "A"], "largest_moves": "As by 1.9 Å, O by 1.7 Å and O by 1.7 Å", "r2SCAN_energies_along_it_eV": [0.0, 0.41, 0.76, 0.91, 1.28, 1.54, 1.28, 0.94, 0.76, 0.42, 0.0]}, {"hop": 2, "between": ["A", "B"], "largest_moves": "O by 0.6 Å", "r2SCAN_energies_along_it_eV": [0.0, 0.02, 0.11, 0.16, 0.17]}, {"hop": 3, "between": ["F", "B"], "largest_moves": "O by 1.1 Å", "r2SCAN_energies_along_it_eV": [0.6, 0.8, 0.57, 0.28, 0.17]}, {"hop": 4, "between": ["F", "H"], "largest_moves": "O by 1.9 Å and As by 0.8 Å", "r2SCAN_energies_along_it_eV": [0.6, 0.63, 0.8, 1.1, 1.4, 1.52, 1.44, 1.39]}, {"hop": 5, "between": ["G", "H"], "largest_moves": "As by 1.6 Å", "r2SCAN_energies_along_it_eV": [0.96, 1.02, 1.22, 1.56, 1.45, 1.39], "is_the_highest": true}, {"hop": 6, "between": ["G", "G"], "largest_moves": "As by 1.4 Å", "r2SCAN_energies_along_it_eV": [0.96, 1.07, 1.27, 1.27, 1.05, 0.96]}], "a_sequence_of_hops_that_repeats": [1, 2, 3, 4, 5, 6, 5, 4, 3, 2], "at_the_highest_saddle": "Nearest to the guest are 1 O at 1.81 Å."}, "r2SCAN_as_relaxed_by_sites_in_the_supercell_eV": {"72": 1.58, "243": 1.56, "72, for the larger cell's form and saddle": 1.58}, "structures": {"about": "The cells are the host's r²SCAN ones. The atoms are those within 4.5 Å of the guest, in Å from it, as r²SCAN relaxed them. The saddle needn't lie beside the lowest form.", "space_group": "P3_121 (152)", "conventional_cell_ang": [[4.986, 0.0, 0.0], [-2.493, 4.318, 0.0], [0.0, 0.0, 5.677]], "supercell_ang": [[-7.48, 12.955, 0.0], [-7.48, -12.955, 0.0], [0.0, 8.637, 17.032]], "lowest_form": ["As 0.00 0.00 0.00", "O -1.12 -0.66 1.24", "Ge -1.82 -0.03 -1.47", "Ge 0.09 2.22 0.76", "O 1.54 -1.61 1.96", "O 2.60 -1.31 -0.75", "O 1.80 2.21 1.21", "Ge -0.14 -1.84 2.52", "O -0.96 -0.44 -2.98", "O -2.75 -1.38 -0.83", "O 2.34 1.37 -1.70", "Ge -2.36 -2.21 0.72", "O -0.13 -2.84 -1.71", "O -0.17 3.29 -0.62", "Ge 2.51 -2.30 0.70", "O -0.96 -3.05 1.45", "O -0.26 -0.36 3.54", "O -0.78 2.82 2.16", "Ge 3.46 0.13 -1.18", "O -2.89 1.30 -1.90", "Ge -0.08 -1.92 -3.21", "O -3.25 1.87 1.17", "O -3.33 -1.60 2.08", "O 1.57 -1.58 -3.66", "O 1.92 -3.84 0.14", "Ge -2.43 2.48 2.60", "O 4.38 0.58 0.24", "Ge 0.87 -4.19 -1.21"], "highest_saddle": ["As 0.00 0.00 0.00", "O -0.35 0.07 -1.78", "Ge -0.14 2.26 0.30", "Ge -0.27 -1.87 1.93", "O -0.68 -0.32 2.70", "O 1.48 -1.92 1.63", "O 2.31 -1.37 -1.31", "Ge -1.99 -0.14 -2.27", "O 1.58 2.54 0.69", "O -1.17 -2.82 0.72", "Ge 2.31 -2.34 0.15", "O 2.13 1.44 -2.22", "O -0.45 3.22 -1.17", "O -2.94 -1.27 -1.34", "Ge -2.70 -2.26 0.09", "Ge 3.13 0.12 -1.69", "O -1.04 3.04 1.63", "O -0.40 -2.89 -2.34", "O -3.48 1.90 0.63", "O -2.97 1.29 -2.42", "O -3.54 -1.54 1.45", "O 4.08 0.56 -0.29", "O -1.47 -0.68 -3.86", "O 1.66 -3.86 -0.43", "Ge -2.66 2.57 2.04", "Ge 2.44 2.73 2.15", "O 2.15 1.48 3.35", "Ge -1.81 0.14 3.94", "Ge -0.35 -2.02 -3.87", "O -0.45 -2.90 3.37"]}, "warnings_in_any_run_including_those_set_aside": {"cutoff_below_recommended": "The cutoff of 420 eV is below the recommended 500 eV.", "neb_end_point": "The last end point has a residual force of 2.45 eV/Å, so the barrier from this end point is underestimated.", "barrier_in_doubt": "The path is highest at an end point, so it has no barrier, to the accuracy of force_tolerance.", "lost_moment": "An atom or the cell lost its initial magnetic moment."}, "run_times": ["a first look at one charge, with several r²SCAN relaxations side by side, in our DFT code (73 atoms): 215 s on 16 vCPUs (AMD EPYC).", "a stretch of the search, which is many r²SCAN relaxations and elastic bands, in our DFT code, 5 runs (73 to 244 atoms): 3,992 to 6,293 s each on 16 vCPUs (AMD EPYC).", "r²SCAN single point, in our DFT code, 2 runs (73 atoms): 15 to 17 s each on 16 vCPUs (AMD EPYC).", "r²SCAN single point, at the higher cutoff and on the finer mesh, in our DFT code, 8 runs (244 atoms): 64 to 87 s each on 16 vCPUs (AMD EPYC).", "relaxations in r²SCAN and then in HSE06, in our DFT code, 2 runs (73 atoms): 77 to 81 s each on 16 vCPUs (AMD EPYC).", "elastic bands in r²SCAN and then in HSE06, with their ends' relaxations, in our DFT code, 6 runs (73 atoms): 297 to 775 s each on 16 vCPUs (AMD EPYC).", "HSE06 single point, in our DFT code (73 atoms): 51 s on 16 vCPUs (AMD EPYC).", "r²SCAN single points that test a closed shell against spin-polarised states, in our DFT code (244 atoms): 236 s on 16 vCPUs (AMD EPYC).", "r²SCAN and HSE06 single points that test a closed shell against spin-polarised states, in our DFT code, 2 runs (73 atoms): 143 to 159 s each on 16 vCPUs (AMD EPYC)."]}